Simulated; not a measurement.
{"formula": "Sr2PtSi3", "space_group": "P6/mmm", "property": "relaxed structure and formation energy", "method": {"name": "r²SCAN", "program": "dft", "known_error": "On alloys and other crystals with few anions or none in our tests, it missed measured formation enthalpies by 0.05 eV per atom and volumes by 1.5% on average. Its competing phases and elements may have used any of our builds. Put on one zero, their energies agreed within 0.13 meV per atom in nine of ten, but about one magnetic run in fifty ended in another state."}, "notes": ["A learned potential took the relaxation's first steps, and DFT finished it. No distortion of lower symmetry was looked for, except any that an order of spins or orbitals brings, so the crystal may be unstable against one.", "The values with spin–orbit coupling rest on a further run, with no atom moved. All the others leave it out.", "The hull is built from a list of measured and predicted phases of these elements, in the same method. Most of those were relaxed by a learned potential and then loosely by DFT, which in a few left the potential's cell as it was.", "In our tests the cohesive energies of 22 transition metals missed by 0.4 eV per atom on average, and a compound carries its elements' errors in proportion.", "The states at the Fermi level are averaged over about 0.1 eV.", "A label such as Sr1 counts that element's sites, in the structure's order.", "The formation energy is relative to fcc Sr (ferromagnetic in r²SCAN, unlike the real metal; the moments lower that metal by about 8 meV per Sr atom), fcc Pt and diamond Si."], "values": {"formation_energy_eV_per_atom": -0.818, "energy_above_hull_meV_per_atom": 0, "cohesive_energy_eV_per_atom": 4.7, "band_gap_eV": 0.0, "states_at_fermi_level_per_eV_per_atom": 0.41, "unenhanced_sommerfeld_coefficient_mJ_per_K2_per_mol_of_atoms": 0.96, "density_g_per_cm3": 5.47, "volume_Å3_per_atom": 23.02, "magnetic_order": "none", "formation_energy_with_spin_orbit_eV_per_atom": -0.811, "band_gap_with_spin_orbit_eV": 0.0, "states_at_fermi_level_with_spin_orbit_per_eV_per_atom": 0.39, "dimensions_of_bonding": 3, "is_polar": false, "nearest_neighbours_Å": {"Pt–Si": 2.38, "Sr–Si": 3.33}, "neighbours": {"Sr1": "12 Si at 3.34 Å", "Sr2": "8 Si at 3.33 Å and 4 Pt at 3.34 Å", "Pt": "3 Si at 2.38 Å and 6 Sr at 3.34 Å", "Si": "1 Pt at 2.38 Å, 2 Si at 2.40 Å and 6 Sr (4 at 3.33 and 2 at 3.34 Å)"}, "lowest_mixture_of_other_formulas": [{"formula": "Sr3Pt2Si4", "space_group": "C2/m", "share_of_atoms": 0.75, "formation_energy_eV_per_atom": -0.886, "structure_is_from": "Alexandria"}, {"formula": "SrSi2", "space_group": "P4_132", "share_of_atoms": 0.25, "formation_energy_eV_per_atom": -0.424, "structure_is_from": "the Materials Project"}], "energy_above_that_mixture_meV_per_atom": -48}, "structure": {"cell": {"a": 8.281, "c": 4.651}, "sites": [["Sr", "1a", 0, 0, 0], ["Sr", "3f", 0.5, 0, 0], ["Pt", "2d", "1/3", "2/3", 0.5], ["Si", "6m", 0.1672, 0.3344, 0.5]], "relaxed_in": "r²SCAN", "before_relaxation": {"source": "a calculated one, made by putting other elements into a structure from the Materials Project or the Crystallography Open Database and relaxing it with the learned potential PET-OMat", "space_group": "P6/mmm", "cell": {"a": 8.332, "c": 4.62}, "sites": [["Sr", "1a", 0, 0, 0], ["Sr", "3f", 0.5, 0, 0], ["Pt", "2d", "1/3", "2/3", 0.5], ["Si", "6m", 0.166, 0.332, 0.5]]}}, "notes_on_the_results": {"notes": ["Another structure of this formula, one from Alexandria in space group Fmmm, lies 2 meV per atom above the crystal, which counts as a tie, and has nearly the same volume.", "No moments survive from a start with parallel spins."]}, "run_times": {"relaxation_and_ground_state": ["r²SCAN single point, 4 runs (12 atoms): from 9 s (396 k-points) to 25 s (200 k-points, light settings) on 4 vCPUs, summing to 59 s.", "r²SCAN relaxation (12 atoms, 200 k-points, 5 steps): 31 s on 4 vCPUs (Intel Xeon Platinum 8259CL).", "r²SCAN single point with band energies (12 atoms, 225 k-points, bands at 88 k-points): 26 s on 4 vCPUs (Intel Xeon 6975P-C).", "r²SCAN single point with density of states (12 atoms, 112 k-points, 896-point k-mesh for the density of states): 25 s on 4 vCPUs (Intel Xeon 6975P-C).", "r²SCAN+SOC single point with density of states (12 atoms, 112 k-points, 896-point k-mesh for the density of states): 23 s on 16 vCPUs (Intel Xeon).", "Together these used 16 vCPU-minutes."]}}